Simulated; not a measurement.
{"formula": "Y2NiSn2", "space_group": "C2/m", "property": "magnetic ground state among collinear orders", "method": {"name": "r²SCAN", "program": "dft", "known_error": "On metals with no moment on V to Ni or in an f shell in our tests, it told rightly whether a magnet has a net moment or is an antiferromagnet in 4 of 7, gave moments to 7 of 18 that have no magnetic order, and made weak magnets' moments several times too large. Its competing phases and elements may have used any of our builds. Put on one zero, their energies agreed within 0.13 meV per atom in nine of ten, but about one magnetic run in fifty ended in another state."}, "notes": ["The moments are spins alone, and a site's is that within a sphere whose radius is about 0.4 of its atom's shortest bond.", "A label such as Y1 counts that element's sites, in the structure's order.", "The values with spin–orbit coupling rest on a further run, with no atom moved and the spins started along c. All the others leave it out.", "The polarisation is averaged over about 0.1 eV."], "caution": "Some of these results are doubtful; see the notes after them.", "structure": {"cell": {"a": 10.884, "b": 4.447, "c": 10.801, "beta": 117.31}, "sites": [["Y", "4i", 0.0021, 0, 0.3324], ["Y", "4i", 0.1855, 0, 0.1116], ["Ni", "4i", 0.2782, 0, 0.6588], ["Sn", "4i", 0.3396, 0, 0.4397], ["Sn", "4i", 0.4804, 0, 0.1258]], "relaxed_in": "r²SCAN", "starting_structure": "a calculated one from the Alexandria database"}, "values": {"magnetic_order": "ferromagnetic", "kind_of_order_is_decided_in_this_method": false, "net_moment_μB_per_formula_unit": 0.56, "magnetisation_T": 0.057, "site_moments_μB": {"Y1": 0.05, "Y2": 0.16, "Ni": 0.04}, "spin_polarisation_at_fermi_level_percent": 50, "with_spin_orbit": {"sizes_of_spin_moments_μB": {"Y": {"from": 0.05, "to": 0.16}}, "net_spin_moment_μB_per_formula_unit": 0.55}, "without_it_on_the_same_k_points": {"sizes_of_spin_moments_μB": {"Y": {"from": 0.05, "to": 0.16}}, "net_spin_moment_μB_per_formula_unit": 0.55}, "list_of_orders": [{"order": "parallel spins", "energy_meV_per_magnetic_atom": 0}, {"order": "spins opposed in all of the Y2–Y2 pairs at 8.03 Å", "energy_meV_per_magnetic_atom": 2.7}, {"order": "no moments", "energy_meV_per_magnetic_atom": 15.7}]}, "ground_state": {"method": "r²SCAN", "program": "dft", "energy_above_hull_meV_per_atom": 19}, "notes_on_the_results": {"notes": ["By their coarse meshes of k-points, the list's energies can be several meV off.", "The magnetic order is undecided, since the lowest states are too close to rank with confidence. One of them has opposed spins and no net moment, and the values are for another. DFT often gives a metal weak moments that the real one lacks, so this one's may not be real.", "This is the lowest state found from 14 collinear starts. The list's distances and energies, per magnetic atom, are from rougher runs with fewer k-points, on the structure relaxed from parallel spins. With the full k-points, and relaxed only where that promised a gain, the best other state lies 0.6 meV per magnetic atom higher. Most of the moment lies outside the spheres of the atoms that count as magnetic, so these energies aren't couplings between those atoms' spins. The atoms that count as magnetic here are half of the Y."]}}